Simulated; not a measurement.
{"formula": "V3Rh2", "space_group": "I4/mmm", "property": "magnetic ground state among collinear orders", "method": {"name": "r²SCAN", "program": "dft", "known_error": "On metals of V to Ni other than oxides and halides in our tests, it told rightly whether a magnet has a net moment or is an antiferromagnet in 82 of 96, made strong magnets' net moments 14% too large on average, and gave moments to 13 of 22 that have no magnetic order. Its competing phases and elements may have used any of our builds. Put on one zero, their energies agreed within 0.13 meV per atom in nine of ten, but about one magnetic run in fifty ended in another state."}, "values": {"magnetic_order": "none", "kind_of_order_is_decided_in_this_method": true, "net_moment_μB_per_formula_unit": 0.0}, "structure": {"cell": {"a": 2.945, "c": 15.566}, "sites": [["V", "2a", 0, 0, 0], ["V", "4e", 0, 0, 0.4039], ["Rh", "4e", 0, 0, 0.1859]], "relaxed_in": "r²SCAN", "starting_structure": "a calculated one from the Open Quantum Materials Database"}, "ground_state": {"method": "r²SCAN", "program": "dft", "energy_above_hull_meV_per_atom": 110}, "notes_on_the_results": {"notes": ["No lower state came from starting with parallel or opposed spins. The first, coarse run had moments, which died in the relaxation."]}}